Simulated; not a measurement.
{"formula": "TmCd", "space_group": "Pm-3m", "property": "the elastic constants, and the bulk, shear and Young's moduli, in HSE06", "method": {"name": "small strains in HSE06, starting from the crystal as relaxed in HSE06", "program": "dft", "run_in": "HSE06", "as_run": ["The DFT code strained the relaxed crystal in HSE06. Its stresses are corrected for a coarse k-mesh by runs of r²SCAN. r²SCAN has next to no gap there, so that correction is rough."], "in_general": "The crystal is relaxed in HSE06, with D3 dispersion if its ground state is in HSE06+D3 or has layers, chains or molecules, and strained slightly along each independent direction, in its magnetic order. Each cell's atoms are relaxed on a coarse k-mesh, and r²SCAN's change of stress on a fine one corrects for that, except in magnetic, correlated or nearly gapless insulators. The moduli are Hill's means at 0 K. The DFT code relaxes the crystal and each strained cell's atoms, and gives the stresses. Our own scripts combine them and fit the constants.", "caveats": ["Those differ slightly, which adds to the error of any difference between the runs, and can by itself fail a check.", "Our PAW files hold the 4f electrons of Tm in the core, as those of a trivalent ion, so its 4f moments and levels are left out unless a method treats that shell by name."]}, "caution": "Some of these results are doubtful; see the notes after them.", "values": {"bulk_modulus_in_HSE06_in_GPa": 63, "shear_modulus_in_HSE06_in_GPa": 34, "Young's_modulus_in_HSE06_in_GPa": 86}, "structure": {"cell": {"a": 3.69}, "sites": [["Tm", "1a", 0, 0, 0], ["Cd", "1b", 0.5, 0.5, 0.5]], "relaxed_in": "HSE06", "starting_structure": "a measured one from the Crystallography Open Database"}, "notes_on_the_results": {"notes": ["The DFT code strained the relaxed crystal in HSE06. Its stresses are corrected for a coarse k-mesh by runs of r²SCAN. r²SCAN has next to no gap there, so that correction is rough.", "Elastic constants in GPa (atoms relaxed under strains of about 2%): C₁₁ = 85.9, C₁₂ = 51.2, C₄₄ = 53.3.", "A polycrystal, by Hill's mean: bulk modulus 62.8 GPa, shear modulus 34.0 GPa, Young's modulus 86.5 GPa, Poisson's ratio 0.27.", "With 1,372 k-points on the coarse mesh in place of 864, the bulk and shear moduli are 62.8 and 34.0 GPa, and single strains' stiffnesses move by up to 1%.", "Held at the hybrid's lattice and not its own, and with its atoms relaxed, r²SCAN gives a bulk modulus of 61.4 GPa and a shear modulus of 31.4 GPa."], "on_the_method": {"caveats": ["With 1,372 k-points on the coarse mesh in place of 864, the bulk and shear moduli are 62.8 and 34.0 GPa, and single strains' stiffnesses move by up to 1%."]}}, "run_times": {"this_calculation": ["r²SCAN relaxation in a fixed cell for the elastic constants (2 atoms, 22×22×22 k-mesh, 1 step): 17 s on 4 vCPUs (Intel Xeon).", "r²SCAN relaxation in a fixed cell for the elastic constants, 2 runs (2 atoms, 22×22×22 k-mesh, 1 step): 10 to 15 s each on 16 vCPUs (AMD EPYC).", "HSE06 relaxation in a fixed cell for the elastic constants, 2 runs (2 atoms, 864 k-points, 1 step): 49 to 95 s each on 16 vCPUs (AMD EPYC).", "r²SCAN single point for the elastic constants, 4 runs (2 atoms): from 13 s (864 k-points) to 17 s (1,372 k-points) on 4 vCPUs (Intel Xeon), summing to 60 s.", "r²SCAN single point for the elastic constants, 2 runs (2 atoms, 22×22×22 k-mesh): 57 s each on 4 vCPUs (Intel Xeon).", "HSE06 single point for the elastic constants, 2 runs (2 atoms, 1,372 k-points): 87 s to 3.6 min each on 16 vCPUs.", "Together these used 2.3 vCPU-hours."]}}